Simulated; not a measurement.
{"material": "amorphous La₀.₈Zr₀.₂O₀.₉₇N₀.₄₂ on GaN", "family": "amorphous insulators on GaN and silicon carbide", "design": {"channel": "GaN", "host": "La", "guest": "Zr", "share": 0.2, "nitrogen": 0.3}, "what": "one periodic stack of amorphous La₀.₈Zr₀.₂O₀.₉₇N₀.₄₂ and GaN(0001), with two interfaces", "formula": "Ga120La33Zr8H18N139O46", "method": "Quenched from the melt with the learned potential PET-MAD, and partly relaxed in r²SCAN with the channel's inner planes held. The barriers use this stack's line-up, HSE06 edges for the channel, and dielectric-dependent PBE0 edges for the vibrating glass. The channel is two mirrored halves, whose backs are capped with hydrogen and face each other across a gap.", "check_against_measurements": {"summary": "Barriers for holes were compared with 18 photoemission values from three groups, mostly of simple oxides on GaN. A change of insulator within one group's values was 0.63 eV off, against 1.03 eV for predicting no change, but among the metal oxides alone it was hardly better than predicting no change. Barriers for electrons failed the same check (1.6 eV off, no better than no change), and oxynitrides, the interface's own dipole and the other properties are unchecked.", "properties": {"barrier for holes": {"bar": "missed, with an error in a change of 0.63 eV, where 0.5 was allowed and predicting no change gives 1.03", "least_change_taken_as_resolved": "0.65 eV"}}, "failed": {"barrier for electrons": "an error in a change of 1.63 eV, against a bar of 0.50 and 1.60 for predicting no change"}}, "known_limit": "Against 12 measured cases on GaN and SiC, ten of this method's conduction edges were within about 0.8 eV, as often high as low. MgO's was about 3 eV too low, and that of an oxide of Al and Ti 1.5 eV too high. So a change in the barrier for electrons between insulators was no better than predicting none.", "caveats": ["By our own rule, a cell is partly crystallised if its cations' strongest Bragg peak is over half a perfect crystal's. Glassy ones have 0.15 to 0.4 of it, and some lie between.", "The hybrid's gaps of these glasses can miss those of real films by about 2 eV either way. Silica's is 9.9 eV against a measured 8.9 (Afanas'ev and Stesmans, 2000), and MgO's barriers on GaN are 2.3 eV for holes and 0.1 for electrons, against a measured 1.2 and 2.8 (Supardan and colleagues, 2019)."], "against_photoemission": "This very pair wasn't compared. In the check's La₂O₃ on GaN, the barrier for holes is 0.97 eV below one group's measured value. Nitrogen moves the valence edge, and this design may miss by another amount.", "quench_ps": 13.8, "partly_crystallised": false, "strongest_bragg_peak_of_the_cations": 0.295, "barriers_ev": {"electrons": 0.728, "holes": -0.539}, "r2scan_gap_at_one_k_point_ev": 1.562, "largest_force_left_ev_angstrom": 0.287, "structure_from_learned_potential": {"lattice_angstrom": [[9.567, 5.524, 0.0], [-9.567, 5.524, 0.0], [0.0, 0.0, 48.982]], "sites_fractional": [["Ga", 0.9856, 0.485, 0.5694], ["Ga", 0.1745, 0.8326, 0.5753], ["Ga", 0.0001, 0.0144, 0.5748], ["Ga", 0.173, 0.3357, 0.5616], ["Ga", 0.326, 0.6552, 0.5744], ["Ga", 0.3356, 0.1638, 0.5735], ["Ga", 0.5142, 0.499, 0.5755], ["Ga", 0.6635, 0.8397, 0.5738], ["Ga", 0.5099, 0.0179, 0.5762], ["Ga", 0.691, 0.3371, 0.5723], ["Ga", 0.8467, 0.6818, 0.577], ["Ga", 0.8344, 0.1881, 0.5695], ["N", 0.1605, 0.659, 0.5609], ["N", 0.3359, 0.9986, 0.5606], ["N", 0.1704, 0.1671, 0.5587], ["N", 0.3452, 0.5007, 0.5597], ["N", 0.4925, 0.8333, 0.5623], ["N", 0.5104, 0.331, 0.5615], ["N", 0.6738, 0.6753, 0.5619], ["N", 0.8314, 0.0101, 0.5614], ["N", 0.6642, 0.1663, 0.5562], ["N", 0.8362, 0.5167, 0.5584], ["N", 0.0105, 0.8479, 0.5623], ["N", 0.0087, 0.3355, 0.5554], ["Ga", 0.1663, 0.6667, 0.5203], ["Ga", 0.3342, 0.9992, 0.5206], ["Ga", 0.1669, 0.1628, 0.5185], ["Ga", 0.3388, 0.5042, 0.5188], ["Ga", 0.4993, 0.8348, 0.5213], ["Ga", 0.5017, 0.3329, 0.5208], ["Ga", 0.6687, 0.6678, 0.5211], ["Ga", 0.8329, 0.0006, 0.5203], ["Ga", 0.6645, 0.1658, 0.518], ["Ga", 0.8323, 0.5027, 0.5192], ["Ga", 0.0013, 0.8343, 0.5214], ["Ga", 0.9989, 0.3334, 0.5164], ["N", 0.0, 0.5, 0.5067], ["N", 0.1667, 0.8333, 0.5067], ["N", 0.0, 0.0, 0.5067], ["N", 0.1667, 0.3333, 0.5067], ["N", 0.3333, 0.6667, 0.5067], ["N", 0.3333, 0.1667, 0.5067], ["N", 0.5, 0.5, 0.5067], ["N", 0.6667, 0.8333, 0.5067], ["N", 0.5, 0.0, 0.5067], ["N", 0.6667, 0.3333, 0.5067], ["N", 0.8333, 0.6667, 0.5067], ["N", 0.8333, 0.1667, 0.5067], ["Ga", 0.0, 0.5, 0.4668], ["Ga", 0.1667, 0.8333, 0.4668], ["Ga", 0.0, 0.0, 0.4668], ["Ga", 0.1667, 0.3333, 0.4668], ["Ga", 0.3333, 0.6667, 0.4668], ["Ga", 0.3333, 0.1667, 0.4668], ["Ga", 0.5, 0.5, 0.4668], ["Ga", 0.6667, 0.8333, 0.4668], ["Ga", 0.5, 0.0, 0.4668], ["Ga", 0.6667, 0.3333, 0.4668], ["Ga", 0.8333, 0.6667, 0.4668], ["Ga", 0.8333, 0.1667, 0.4668], ["N", 0.1667, 0.6667, 0.4537], ["N", 0.3333, 1.0, 0.4537], ["N", 0.1667, 0.1667, 0.4537], ["N", 0.3333, 0.5, 0.4537], ["N", 0.5, 0.8333, 0.4537], ["N", 0.5, 0.3333, 0.4537], ["N", 0.6667, 0.6667, 0.4537], ["N", 0.8333, 1.0, 0.4537], ["N", 0.6667, 0.1667, 0.4537], ["N", 0.8333, 0.5, 0.4537], ["N", 0.0, 0.8333, 0.4537], ["N", 1.0, 0.3333, 0.4537], ["Ga", 0.1667, 0.6667, 0.4138], ["Ga", 0.3333, 1.0, 0.4138], ["Ga", 0.1667, 0.1667, 0.4138], ["Ga", 0.3333, 0.5, 0.4138], ["Ga", 0.5, 0.8333, 0.4138], ["Ga", 0.5, 0.3333, 0.4138], ["Ga", 0.6667, 0.6667, 0.4138], ["Ga", 0.8333, 1.0, 0.4138], ["Ga", 0.6667, 0.1667, 0.4138], ["Ga", 0.8333, 0.5, 0.4138], ["Ga", 0.0, 0.8333, 0.4138], ["Ga", 1.0, 0.3333, 0.4138], ["N", 0.0, 0.5, 0.4007], ["N", 0.1667, 0.8333, 0.4007], ["N", 0.0, 0.0, 0.4007], ["N", 0.1667, 0.3333, 0.4007], ["N", 0.3333, 0.6667, 0.4007], ["N", 0.3333, 0.1667, 0.4007], ["N", 0.5, 0.5, 0.4007], ["N", 0.6667, 0.8333, 0.4007], ["N", 0.5, 0.0, 0.4007], ["N", 0.6667, 0.3333, 0.4007], ["N", 0.8333, 0.6667, 0.4007], ["N", 0.8333, 0.1667, 0.4007], ["Ga", 0.0, 0.5, 0.3607], ["Ga", 0.1667, 0.8333, 0.3607], ["Ga", 0.0, 0.0, 0.3607], ["Ga", 0.1667, 0.3333, 0.3607], ["Ga", 0.3333, 0.6667, 0.3607], ["Ga", 0.3333, 0.1667, 0.3607], ["Ga", 0.5, 0.5, 0.3607], ["Ga", 0.6667, 0.8333, 0.3607], ["Ga", 0.5, 0.0, 0.3607], ["Ga", 0.6667, 0.3333, 0.3607], ["Ga", 0.8333, 0.6667, 0.3607], ["Ga", 0.8333, 0.1667, 0.3607], ["N", 0.1667, 0.6667, 0.3477], ["N", 0.3333, 1.0, 0.3477], ["N", 0.1667, 0.1667, 0.3477], ["N", 0.3333, 0.5, 0.3477], ["N", 0.5, 0.8333, 0.3477], ["N", 0.5, 0.3333, 0.3477], ["N", 0.6667, 0.6667, 0.3477], ["N", 0.8333, 1.0, 0.3477], ["N", 0.6667, 0.1667, 0.3477], ["N", 0.8333, 0.5, 0.3477], ["N", 0.0, 0.8333, 0.3477], ["N", 1.0, 0.3333, 0.3477], ["H", 0.3333, 1.0, 0.3268], ["H", 0.1667, 0.1667, 0.3268], ["H", 0.3333, 0.5, 0.3268], ["H", 0.5, 0.8333, 0.3268], ["H", 0.6667, 0.6667, 0.3268], ["H", 0.6667, 0.1667, 0.3268], ["H", 0.8333, 0.5, 0.3268], ["H", 0.0, 0.8333, 0.3268], ["H", 1.0, 0.3333, 0.3268], ["Ga", 0.9842, 0.4765, 0.0037], ["Ga", 0.1646, 0.8265, 0.0009], ["Ga", 0.0027, 0.9992, 0.9988], ["Ga", 0.1732, 0.332, 0.997], ["Ga", 0.3281, 0.6593, 0.999], ["Ga", 0.3269, 0.1543, 0.9995], ["Ga", 0.5044, 0.4973, 0.998], ["Ga", 0.6688, 0.833, 0.9988], ["Ga", 0.505, 0.0074, 0.9998], ["Ga", 0.6857, 0.3303, 0.0012], ["Ga", 0.8363, 0.6658, 0.9999], ["Ga", 0.8398, 0.1792, 0.0022], ["N", 0.1569, 0.6534, 0.0124], ["N", 0.3328, 0.9933, 0.0132], ["N", 0.1682, 0.1652, 0.0123], ["N", 0.338, 0.4973, 0.0121], ["N", 0.4987, 0.8327, 0.0114], ["N", 0.506, 0.3249, 0.0096], ["N", 0.6679, 0.6652, 0.0123], ["N", 0.8358, 0.004, 0.0114], ["N", 0.6681, 0.1624, 0.0159], ["N", 0.8331, 0.5027, 0.0151], ["N", 0.0005, 0.8328, 0.0133], ["N", 0.0126, 0.3292, 0.0155], ["Ga", 0.1661, 0.6652, 0.0529], ["Ga", 0.3337, 0.9994, 0.0531], ["Ga", 0.1664, 0.167, 0.0524], ["Ga", 0.3335, 0.4992, 0.0522], ["Ga", 0.5, 0.8334, 0.0522], ["Ga", 0.5007, 0.3323, 0.052], ["Ga", 0.6664, 0.6662, 0.0525], ["Ga", 0.8338, 0.0002, 0.0524], ["Ga", 0.6662, 0.1656, 0.0547], ["Ga", 0.8331, 0.5012, 0.0544], ["Ga", 0.9999, 0.8335, 0.053], ["Ga", 0.0025, 0.3325, 0.0544], ["N", 0.0, 0.5, 0.0661], ["N", 0.1667, 0.8333, 0.0661], ["N", 0.0, 0.0, 0.0661], ["N", 0.1667, 0.3333, 0.0661], ["N", 0.3333, 0.6667, 0.0661], ["N", 0.3333, 0.1667, 0.0661], ["N", 0.5, 0.5, 0.0661], ["N", 0.6667, 0.8333, 0.0661], ["N", 0.5, 0.0, 0.0661], ["N", 0.6667, 0.3333, 0.0661], ["N", 0.8333, 0.6667, 0.0661], ["N", 0.8333, 0.1667, 0.0661], ["Ga", 0.0, 0.5, 0.106], ["Ga", 0.1667, 0.8333, 0.106], ["Ga", 0.0, 0.0, 0.106], ["Ga", 0.1667, 0.3333, 0.106], ["Ga", 0.3333, 0.6667, 0.106], ["Ga", 0.3333, 0.1667, 0.106], ["Ga", 0.5, 0.5, 0.106], ["Ga", 0.6667, 0.8333, 0.106], ["Ga", 0.5, 0.0, 0.106], ["Ga", 0.6667, 0.3333, 0.106], ["Ga", 0.8333, 0.6667, 0.106], ["Ga", 0.8333, 0.1667, 0.106], ["N", 0.1667, 0.6667, 0.1191], ["N", 0.3333, 1.0, 0.1191], ["N", 0.1667, 0.1667, 0.1191], ["N", 0.3333, 0.5, 0.1191], ["N", 0.5, 0.8333, 0.1191], ["N", 0.5, 0.3333, 0.1191], ["N", 0.6667, 0.6667, 0.1191], ["N", 0.8333, 1.0, 0.1191], ["N", 0.6667, 0.1667, 0.1191], ["N", 0.8333, 0.5, 0.1191], ["N", 0.0, 0.8333, 0.1191], ["N", 1.0, 0.3333, 0.1191], ["Ga", 0.1667, 0.6667, 0.1591], ["Ga", 0.3333, 1.0, 0.1591], ["Ga", 0.1667, 0.1667, 0.1591], ["Ga", 0.3333, 0.5, 0.1591], ["Ga", 0.5, 0.8333, 0.1591], ["Ga", 0.5, 0.3333, 0.1591], ["Ga", 0.6667, 0.6667, 0.1591], ["Ga", 0.8333, 1.0, 0.1591], ["Ga", 0.6667, 0.1667, 0.1591], ["Ga", 0.8333, 0.5, 0.1591], ["Ga", 0.0, 0.8333, 0.1591], ["Ga", 1.0, 0.3333, 0.1591], ["N", 0.0, 0.5, 0.1721], ["N", 0.1667, 0.8333, 0.1721], ["N", 0.0, 0.0, 0.1721], ["N", 0.1667, 0.3333, 0.1721], ["N", 0.3333, 0.6667, 0.1721], ["N", 0.3333, 0.1667, 0.1721], ["N", 0.5, 0.5, 0.1721], ["N", 0.6667, 0.8333, 0.1721], ["N", 0.5, 0.0, 0.1721], ["N", 0.6667, 0.3333, 0.1721], ["N", 0.8333, 0.6667, 0.1721], ["N", 0.8333, 0.1667, 0.1721], ["Ga", 0.0, 0.5, 0.2121], ["Ga", 0.1667, 0.8333, 0.2121], ["Ga", 0.0, 0.0, 0.2121], ["Ga", 0.1667, 0.3333, 0.2121], ["Ga", 0.3333, 0.6667, 0.2121], ["Ga", 0.3333, 0.1667, 0.2121], ["Ga", 0.5, 0.5, 0.2121], ["Ga", 0.6667, 0.8333, 0.2121], ["Ga", 0.5, 0.0, 0.2121], ["Ga", 0.6667, 0.3333, 0.2121], ["Ga", 0.8333, 0.6667, 0.2121], ["Ga", 0.8333, 0.1667, 0.2121], ["N", 0.1667, 0.6667, 0.2252], ["N", 0.3333, 1.0, 0.2252], ["N", 0.1667, 0.1667, 0.2252], ["N", 0.3333, 0.5, 0.2252], ["N", 0.5, 0.8333, 0.2252], ["N", 0.5, 0.3333, 0.2252], ["N", 0.6667, 0.6667, 0.2252], ["N", 0.8333, 1.0, 0.2252], ["N", 0.6667, 0.1667, 0.2252], ["N", 0.8333, 0.5, 0.2252], ["N", 0.0, 0.8333, 0.2252], ["N", 1.0, 0.3333, 0.2252], ["H", 0.3333, 1.0, 0.246], ["H", 0.1667, 0.1667, 0.246], ["H", 0.3333, 0.5, 0.246], ["H", 0.5, 0.8333, 0.246], ["H", 0.6667, 0.6667, 0.246], ["H", 0.6667, 0.1667, 0.246], ["H", 0.8333, 0.5, 0.246], ["H", 0.0, 0.8333, 0.246], ["H", 1.0, 0.3333, 0.246], ["La", 0.0432, 0.4655, 0.8195], ["Zr", 0.3995, 0.078, 0.7513], ["O", 0.8622, 0.5234, 0.8549], ["N", 0.5212, 0.4845, 0.6141], ["O", 0.6771, 0.6968, 0.6682], ["La", 0.0955, 0.9414, 0.6345], ["O", 0.3248, 0.0377, 0.9056], ["O", 0.8426, 0.6598, 0.9617], ["O", 0.3576, 0.326, 0.9089], ["La", 0.4364, 0.84, 0.6301], ["O", 0.1572, 0.8137, 0.9632], ["O", 0.6112, 0.5985, 0.7935], ["N", 0.881, 0.4598, 0.7903], ["Zr", 0.168, 0.9501, 0.9353], ["La", 0.001, 0.5341, 0.6312], ["O", 0.0561, 0.5915, 0.6777], ["O", 0.8248, 0.141, 0.6773], ["O", 0.8894, 0.6484, 0.731], ["O", 0.7386, 0.7296, 0.9046], ["Zr", 0.4969, 0.8477, 0.9495], ["N", 0.5445, 0.0501, 0.9607], ["O", 0.2972, 0.6123, 0.6113], ["N", 0.8476, 0.3381, 0.5971], ["La", 0.0294, 0.3608, 0.6899], ["O", 0.5523, 0.0248, 0.7408], ["O", 0.9994, 0.978, 0.9609], ["O", 0.6918, 0.3074, 0.9189], ["O", 0.769, 0.4389, 0.6536], ["La", 0.7504, 0.8556, 0.7741], ["La", 0.358, 0.5189, 0.9304], ["La", 0.8409, 0.6227, 0.683], ["La", 0.9988, 0.1099, 0.8325], ["O", 0.8156, 0.0913, 0.7887], ["La", 0.0773, 0.5852, 0.9428], ["Zr", 0.3911, 0.7784, 0.7586], ["La", 0.3472, 0.2915, 0.7953], ["N", 0.0484, 0.3497, 0.6428], ["O", 0.0033, 0.0672, 0.6118], ["La", 0.7477, 0.2385, 0.7662], ["N", 0.8488, 0.333, 0.9736], ["La", 0.689, 0.4547, 0.822], ["N", 0.5512, 0.0671, 0.614], ["La", 0.4497, 0.6141, 0.7021], ["O", 0.4715, 0.7987, 0.9102], ["O", 0.4044, 0.0013, 0.7924], ["La", 0.1703, 0.8855, 0.8038], ["O", 0.4626, 0.8354, 0.6783], ["La", 0.9419, 0.7606, 0.8757], ["N", 0.5511, 0.2825, 0.7697], ["La", 0.0602, 0.2039, 0.9176], ["La", 0.0543, 0.5853, 0.7524], ["O", 0.3049, 0.1586, 0.6103], ["N", 0.2303, 0.8546, 0.7487], ["O", 0.886, 0.0004, 0.7344], ["N", 0.2477, 0.6426, 0.7903], ["La", 0.3408, 0.2144, 0.8674], ["La", 0.84, 0.1417, 0.6315], ["Zr", 0.8241, 0.806, 0.9419], ["La", 0.2605, 0.3503, 0.6267], ["O", 0.1137, 0.7546, 0.9101], ["O", 0.1935, 0.8201, 0.6138], ["La", 0.3152, 0.8414, 0.8818], ["La", 0.0521, 0.9119, 0.7333], ["O", 0.8506, 0.8862, 0.8518], ["O", 0.1513, 0.8174, 0.8498], ["Zr", 0.6775, 0.6784, 0.6281], ["O", 0.2928, 0.1165, 0.9616], ["O", 0.0539, 0.8536, 0.6811], ["N", 0.3172, 0.6681, 0.9605], ["La", 0.0512, 0.2107, 0.7552], ["O", 0.9416, 0.3366, 0.7377], ["N", 0.5058, 0.8496, 0.8502], ["O", 0.1387, 0.3116, 0.799], ["N", 0.271, 0.6439, 0.7261], ["O", 0.4963, 0.4737, 0.9605], ["O", 0.9793, 0.8806, 0.7797], ["Zr", 0.735, 0.1878, 0.9424], ["N", 0.3488, 0.2792, 0.6616], ["La", 0.2512, 0.8089, 0.6971], ["O", 0.3415, 0.0776, 0.7104], ["La", 0.6797, 0.9703, 0.7082], ["O", 0.1225, 0.1872, 0.8721], ["N", 0.6679, 0.8306, 0.9595], ["La", 0.6919, 0.8928, 0.884], ["O", 0.4534, 0.4045, 0.8363], ["O", 0.1301, 0.4612, 0.9125], ["N", 0.5135, 0.4412, 0.7137], ["O", 0.1663, 0.3359, 0.9594], ["La", 0.5384, 0.2812, 0.6354], ["La", 0.6538, 0.5152, 0.7511], ["O", 0.6516, 0.838, 0.6127], ["Zr", 0.3407, 0.262, 0.7021], ["N", 0.8135, 0.1258, 0.9104], ["La", 0.7931, 0.3033, 0.8765], ["O", 0.1777, 0.2936, 0.7128], ["O", 0.5453, 0.835, 0.7922], ["O", 0.2215, 0.1067, 0.8235], ["N", 0.8714, 0.7128, 0.6164], ["O", 0.0044, 0.9331, 0.9123], ["La", 0.4851, 0.2811, 0.9394], ["O", 0.6024, 0.2313, 0.8464], ["La", 0.5884, 0.032, 0.82], ["La", 0.4433, 0.6524, 0.8197], ["O", 0.8979, 0.2487, 0.8421], ["O", 0.2346, 0.1336, 0.7574], ["N", 0.5733, 0.761, 0.7369]]}, "structure_after_r2scan": {"lattice_angstrom": [[9.567, 5.524, 0.0], [-9.567, 5.524, 0.0], [0.0, 0.0, 48.982]], "sites_fractional": [["Ga", 0.9826, 0.4845, 0.5692], ["Ga", 0.172, 0.8322, 0.5754], ["Ga", 0.9971, 0.0133, 0.5747], ["Ga", 0.1715, 0.3354, 0.5619], ["Ga", 0.3239, 0.6548, 0.5744], ["Ga", 0.3338, 0.1628, 0.574], ["Ga", 0.5089, 0.4952, 0.5755], ["Ga", 0.6599, 0.8393, 0.5737], ["Ga", 0.507, 0.0171, 0.5767], ["Ga", 0.6882, 0.3367, 0.5725], ["Ga", 0.8444, 0.6804, 0.5772], ["Ga", 0.8324, 0.1879, 0.5692], ["N", 0.1579, 0.6583, 0.5609], ["N", 0.3336, 0.9979, 0.5606], ["N", 0.1687, 0.1667, 0.5588], ["N", 0.3428, 0.5005, 0.5595], ["N", 0.4896, 0.8329, 0.562], ["N", 0.5076, 0.3292, 0.5612], ["N", 0.6707, 0.6742, 0.562], ["N", 0.8289, 0.0094, 0.5612], ["N", 0.6612, 0.1652, 0.5563], ["N", 0.8337, 0.5158, 0.5581], ["N", 0.0081, 0.8472, 0.5622], ["N", 0.0073, 0.3352, 0.5554], ["Ga", 0.1659, 0.6667, 0.5206], ["Ga", 0.3341, 0.9993, 0.5209], ["Ga", 0.1669, 0.1629, 0.5188], ["Ga", 0.3387, 0.5042, 0.5191], ["Ga", 0.4987, 0.8349, 0.5215], ["Ga", 0.5015, 0.3325, 0.521], ["Ga", 0.6684, 0.6677, 0.5215], ["Ga", 0.8323, 0.0004, 0.5205], ["Ga", 0.6639, 0.1655, 0.5182], ["Ga", 0.8318, 0.5026, 0.5192], ["Ga", 0.001, 0.8343, 0.5216], ["Ga", 0.999, 0.3334, 0.5166], ["N", 0.0, 0.5, 0.5067], ["N", 0.1667, 0.8333, 0.5067], ["N", 0.0, 0.0, 0.5067], ["N", 0.1667, 0.3333, 0.5067], ["N", 0.3333, 0.6667, 0.5067], ["N", 0.3333, 0.1667, 0.5067], ["N", 0.5, 0.5, 0.5067], ["N", 0.6667, 0.8333, 0.5067], ["N", 0.5, 0.0, 0.5067], ["N", 0.6667, 0.3333, 0.5067], ["N", 0.8333, 0.6667, 0.5067], ["N", 0.8333, 0.1667, 0.5067], ["Ga", 0.0, 0.5, 0.4668], ["Ga", 0.1667, 0.8333, 0.4668], ["Ga", 0.0, 0.0, 0.4668], ["Ga", 0.1667, 0.3333, 0.4668], ["Ga", 0.3333, 0.6667, 0.4668], ["Ga", 0.3333, 0.1667, 0.4668], ["Ga", 0.5, 0.5, 0.4668], ["Ga", 0.6667, 0.8333, 0.4668], ["Ga", 0.5, 0.0, 0.4668], ["Ga", 0.6667, 0.3333, 0.4668], ["Ga", 0.8333, 0.6667, 0.4668], ["Ga", 0.8333, 0.1667, 0.4668], ["N", 0.1667, 0.6667, 0.4537], ["N", 0.3333, 1.0, 0.4537], ["N", 0.1667, 0.1667, 0.4537], ["N", 0.3333, 0.5, 0.4537], ["N", 0.5, 0.8333, 0.4537], ["N", 0.5, 0.3333, 0.4537], ["N", 0.6667, 0.6667, 0.4537], ["N", 0.8333, 1.0, 0.4537], ["N", 0.6667, 0.1667, 0.4537], ["N", 0.8333, 0.5, 0.4537], ["N", 0.0, 0.8333, 0.4537], ["N", 1.0, 0.3333, 0.4537], ["Ga", 0.1667, 0.6667, 0.4138], ["Ga", 0.3333, 1.0, 0.4138], ["Ga", 0.1667, 0.1667, 0.4138], ["Ga", 0.3333, 0.5, 0.4138], ["Ga", 0.5, 0.8333, 0.4138], ["Ga", 0.5, 0.3333, 0.4138], ["Ga", 0.6667, 0.6667, 0.4138], ["Ga", 0.8333, 1.0, 0.4138], ["Ga", 0.6667, 0.1667, 0.4138], ["Ga", 0.8333, 0.5, 0.4138], ["Ga", 0.0, 0.8333, 0.4138], ["Ga", 1.0, 0.3333, 0.4138], ["N", 0.0, 0.5, 0.4007], ["N", 0.1667, 0.8333, 0.4007], ["N", 0.0, 0.0, 0.4007], ["N", 0.1667, 0.3333, 0.4007], ["N", 0.3333, 0.6667, 0.4007], ["N", 0.3333, 0.1667, 0.4007], ["N", 0.5, 0.5, 0.4007], ["N", 0.6667, 0.8333, 0.4007], ["N", 0.5, 0.0, 0.4007], ["N", 0.6667, 0.3333, 0.4007], ["N", 0.8333, 0.6667, 0.4007], ["N", 0.8333, 0.1667, 0.4007], ["Ga", 0.0, 0.5, 0.3607], ["Ga", 0.1667, 0.8333, 0.3607], ["Ga", 0.0, 0.0, 0.3607], ["Ga", 0.1667, 0.3333, 0.3607], ["Ga", 0.3333, 0.6667, 0.3607], ["Ga", 0.3333, 0.1667, 0.3607], ["Ga", 0.5, 0.5, 0.3607], ["Ga", 0.6667, 0.8333, 0.3607], ["Ga", 0.5, 0.0, 0.3607], ["Ga", 0.6667, 0.3333, 0.3607], ["Ga", 0.8333, 0.6667, 0.3607], ["Ga", 0.8333, 0.1667, 0.3607], ["N", 0.1667, 0.6667, 0.3477], ["N", 0.3333, 1.0, 0.3477], ["N", 0.1667, 0.1667, 0.3477], ["N", 0.3333, 0.5, 0.3477], ["N", 0.5, 0.8333, 0.3477], ["N", 0.5, 0.3333, 0.3477], ["N", 0.6667, 0.6667, 0.3477], ["N", 0.8333, 1.0, 0.3477], ["N", 0.6667, 0.1667, 0.3477], ["N", 0.8333, 0.5, 0.3477], ["N", 0.0, 0.8333, 0.3477], ["N", 1.0, 0.3333, 0.3477], ["H", 0.3333, 1.0, 0.3268], ["H", 0.1667, 0.1667, 0.3268], ["H", 0.3333, 0.5, 0.3268], ["H", 0.5, 0.8333, 0.3268], ["H", 0.6667, 0.6667, 0.3268], ["H", 0.6667, 0.1667, 0.3268], ["H", 0.8333, 0.5, 0.3268], ["H", 0.0, 0.8333, 0.3268], ["H", 1.0, 0.3333, 0.3268], ["Ga", 0.9822, 0.4777, 0.0034], ["Ga", 0.1626, 0.8278, 0.0011], ["Ga", 0.0004, 0.9998, 0.9992], ["Ga", 0.1701, 0.3334, 0.9965], ["Ga", 0.3261, 0.661, 0.9988], ["Ga", 0.3249, 0.1558, 0.9997], ["Ga", 0.501, 0.497, 0.9974], ["Ga", 0.6658, 0.8337, 0.9989], ["Ga", 0.5034, 0.0104, 0.0002], ["Ga", 0.6829, 0.3325, 0.0012], ["Ga", 0.8342, 0.6677, 0.9997], ["Ga", 0.8383, 0.1804, 0.0022], ["N", 0.1551, 0.6548, 0.0125], ["N", 0.3307, 0.9947, 0.0135], ["N", 0.166, 0.1669, 0.0124], ["N", 0.3358, 0.4983, 0.0119], ["N", 0.4969, 0.8346, 0.0118], ["N", 0.5033, 0.3261, 0.0101], ["N", 0.6653, 0.6653, 0.0122], ["N", 0.8338, 0.0048, 0.0117], ["N", 0.6676, 0.1653, 0.016], ["N", 0.8315, 0.5048, 0.0151], ["N", 0.9987, 0.8336, 0.0136], ["N", 0.0105, 0.3305, 0.0156], ["Ga", 0.1656, 0.6651, 0.0528], ["Ga", 0.3333, 0.9996, 0.0531], ["Ga", 0.166, 0.1675, 0.0523], ["Ga", 0.3332, 0.4992, 0.0519], ["Ga", 0.4996, 0.8336, 0.0521], ["Ga", 0.5005, 0.3325, 0.0518], ["Ga", 0.666, 0.666, 0.0522], ["Ga", 0.8335, 0.0006, 0.0523], ["Ga", 0.6663, 0.1661, 0.0546], ["Ga", 0.8329, 0.5015, 0.0542], ["Ga", 0.9995, 0.8334, 0.053], ["Ga", 0.0025, 0.3327, 0.0543], ["N", 0.0, 0.5, 0.0661], ["N", 0.1667, 0.8333, 0.0661], ["N", 0.0, 0.0, 0.0661], ["N", 0.1667, 0.3333, 0.0661], ["N", 0.3333, 0.6667, 0.0661], ["N", 0.3333, 0.1667, 0.0661], ["N", 0.5, 0.5, 0.0661], ["N", 0.6667, 0.8333, 0.0661], ["N", 0.5, 0.0, 0.0661], ["N", 0.6667, 0.3333, 0.0661], ["N", 0.8333, 0.6667, 0.0661], ["N", 0.8333, 0.1667, 0.0661], ["Ga", 0.0, 0.5, 0.106], ["Ga", 0.1667, 0.8333, 0.106], ["Ga", 0.0, 0.0, 0.106], ["Ga", 0.1667, 0.3333, 0.106], ["Ga", 0.3333, 0.6667, 0.106], ["Ga", 0.3333, 0.1667, 0.106], ["Ga", 0.5, 0.5, 0.106], ["Ga", 0.6667, 0.8333, 0.106], ["Ga", 0.5, 0.0, 0.106], ["Ga", 0.6667, 0.3333, 0.106], ["Ga", 0.8333, 0.6667, 0.106], ["Ga", 0.8333, 0.1667, 0.106], ["N", 0.1667, 0.6667, 0.1191], ["N", 0.3333, 1.0, 0.1191], ["N", 0.1667, 0.1667, 0.1191], ["N", 0.3333, 0.5, 0.1191], ["N", 0.5, 0.8333, 0.1191], ["N", 0.5, 0.3333, 0.1191], ["N", 0.6667, 0.6667, 0.1191], ["N", 0.8333, 1.0, 0.1191], ["N", 0.6667, 0.1667, 0.1191], ["N", 0.8333, 0.5, 0.1191], ["N", 0.0, 0.8333, 0.1191], ["N", 1.0, 0.3333, 0.1191], ["Ga", 0.1667, 0.6667, 0.1591], ["Ga", 0.3333, 1.0, 0.1591], ["Ga", 0.1667, 0.1667, 0.1591], ["Ga", 0.3333, 0.5, 0.1591], ["Ga", 0.5, 0.8333, 0.1591], ["Ga", 0.5, 0.3333, 0.1591], ["Ga", 0.6667, 0.6667, 0.1591], ["Ga", 0.8333, 1.0, 0.1591], ["Ga", 0.6667, 0.1667, 0.1591], ["Ga", 0.8333, 0.5, 0.1591], ["Ga", 0.0, 0.8333, 0.1591], ["Ga", 1.0, 0.3333, 0.1591], ["N", 0.0, 0.5, 0.1721], ["N", 0.1667, 0.8333, 0.1721], ["N", 0.0, 0.0, 0.1721], ["N", 0.1667, 0.3333, 0.1721], ["N", 0.3333, 0.6667, 0.1721], ["N", 0.3333, 0.1667, 0.1721], ["N", 0.5, 0.5, 0.1721], ["N", 0.6667, 0.8333, 0.1721], ["N", 0.5, 0.0, 0.1721], ["N", 0.6667, 0.3333, 0.1721], ["N", 0.8333, 0.6667, 0.1721], ["N", 0.8333, 0.1667, 0.1721], ["Ga", 0.0, 0.5, 0.2121], ["Ga", 0.1667, 0.8333, 0.2121], ["Ga", 0.0, 0.0, 0.2121], ["Ga", 0.1667, 0.3333, 0.2121], ["Ga", 0.3333, 0.6667, 0.2121], ["Ga", 0.3333, 0.1667, 0.2121], ["Ga", 0.5, 0.5, 0.2121], ["Ga", 0.6667, 0.8333, 0.2121], ["Ga", 0.5, 0.0, 0.2121], ["Ga", 0.6667, 0.3333, 0.2121], ["Ga", 0.8333, 0.6667, 0.2121], ["Ga", 0.8333, 0.1667, 0.2121], ["N", 0.1667, 0.6667, 0.2252], ["N", 0.3333, 1.0, 0.2252], ["N", 0.1667, 0.1667, 0.2252], ["N", 0.3333, 0.5, 0.2252], ["N", 0.5, 0.8333, 0.2252], ["N", 0.5, 0.3333, 0.2252], ["N", 0.6667, 0.6667, 0.2252], ["N", 0.8333, 1.0, 0.2252], ["N", 0.6667, 0.1667, 0.2252], ["N", 0.8333, 0.5, 0.2252], ["N", 0.0, 0.8333, 0.2252], ["N", 1.0, 0.3333, 0.2252], ["H", 0.3333, 1.0, 0.246], ["H", 0.1667, 0.1667, 0.246], ["H", 0.3333, 0.5, 0.246], ["H", 0.5, 0.8333, 0.246], ["H", 0.6667, 0.6667, 0.246], ["H", 0.6667, 0.1667, 0.246], ["H", 0.8333, 0.5, 0.246], ["H", 0.0, 0.8333, 0.246], ["H", 1.0, 0.3333, 0.246], ["La", 0.0062, 0.4688, 0.8199], ["Zr", 0.366, 0.0888, 0.7524], ["O", 0.8483, 0.5224, 0.8525], ["N", 0.5145, 0.4766, 0.6139], ["O", 0.6707, 0.6834, 0.666], ["La", 0.0903, 0.9411, 0.6348], ["O", 0.3132, 0.0489, 0.9079], ["O", 0.8375, 0.6635, 0.9616], ["O", 0.3297, 0.3272, 0.9072], ["La", 0.4265, 0.8351, 0.6314], ["O", 0.1512, 0.8151, 0.9637], ["O", 0.5879, 0.6065, 0.7947], ["N", 0.8438, 0.455, 0.7905], ["Zr", 0.1503, 0.9494, 0.9364], ["La", 0.9954, 0.5315, 0.6312], ["O", 0.0529, 0.5987, 0.678], ["O", 0.7881, 0.1218, 0.676], ["O", 0.8653, 0.6547, 0.7299], ["O", 0.7247, 0.7321, 0.9046], ["Zr", 0.4936, 0.8541, 0.9494], ["N", 0.541, 0.0545, 0.9615], ["O", 0.2935, 0.6123, 0.6112], ["N", 0.8442, 0.3381, 0.5966], ["La", 0.9797, 0.3497, 0.6886], ["O", 0.5161, 0.0319, 0.7397], ["O", 0.9907, 0.9724, 0.9618], ["O", 0.6788, 0.316, 0.9202], ["O", 0.7667, 0.4233, 0.6564], ["La", 0.7199, 0.8596, 0.7743], ["La", 0.3591, 0.5298, 0.9298], ["La", 0.8374, 0.6283, 0.6817], ["La", 0.9683, 0.1092, 0.8298], ["O", 0.7759, 0.0941, 0.7875], ["La", 0.0722, 0.5895, 0.9422], ["Zr", 0.3363, 0.7965, 0.7677], ["La", 0.3217, 0.3168, 0.7925], ["N", 0.0309, 0.3424, 0.6429], ["O", 0.9982, 0.0649, 0.6114], ["La", 0.7093, 0.2394, 0.7641], ["N", 0.8501, 0.3399, 0.9737], ["La", 0.6578, 0.4545, 0.8201], ["N", 0.5446, 0.0629, 0.6145], ["La", 0.4013, 0.6029, 0.7072], ["O", 0.4645, 0.8066, 0.9103], ["O", 0.3733, 0.9904, 0.7908], ["La", 0.136, 0.8942, 0.8046], ["O", 0.438, 0.8262, 0.6801], ["La", 0.9287, 0.7671, 0.8758], ["N", 0.5121, 0.2821, 0.7736], ["La", 0.0531, 0.2174, 0.9157], ["La", 0.016, 0.5875, 0.7526], ["O", 0.2997, 0.1552, 0.6106], ["N", 0.1872, 0.8659, 0.7516], ["O", 0.862, 0.0187, 0.7349], ["N", 0.1901, 0.662, 0.7954], ["La", 0.3122, 0.2173, 0.864], ["La", 0.823, 0.1337, 0.6308], ["Zr", 0.8131, 0.806, 0.9417], ["La", 0.2439, 0.3418, 0.6273], ["O", 0.1015, 0.7622, 0.9106], ["O", 0.1891, 0.8203, 0.6136], ["La", 0.3087, 0.8617, 0.8825], ["La", 0.0183, 0.9178, 0.733], ["O", 0.8358, 0.8848, 0.8512], ["O", 0.1469, 0.863, 0.8528], ["Zr", 0.6691, 0.6733, 0.6266], ["O", 0.2824, 0.1134, 0.9627], ["O", 0.0375, 0.859, 0.6807], ["N", 0.3155, 0.675, 0.9606], ["La", 0.021, 0.2253, 0.7542], ["O", 0.9059, 0.3469, 0.7364], ["N", 0.4958, 0.8592, 0.8514], ["O", 0.0985, 0.32, 0.7988], ["N", 0.2542, 0.6674, 0.7333], ["O", 0.4857, 0.4689, 0.9602], ["O", 0.9485, 0.8959, 0.7816], ["Zr", 0.7281, 0.1991, 0.943], ["N", 0.3298, 0.2723, 0.6619], ["La", 0.2377, 0.8203, 0.7003], ["O", 0.3043, 0.074, 0.7113], ["La", 0.6498, 0.9606, 0.7091], ["O", 0.0924, 0.1929, 0.8695], ["N", 0.661, 0.8319, 0.9599], ["La", 0.6883, 0.9083, 0.8837], ["O", 0.42, 0.4194, 0.8361], ["O", 0.131, 0.4743, 0.9119], ["N", 0.46, 0.4254, 0.7179], ["O", 0.1588, 0.34, 0.9592], ["La", 0.5281, 0.2794, 0.6372], ["La", 0.6279, 0.5351, 0.7489], ["O", 0.6448, 0.8366, 0.6123], ["Zr", 0.2976, 0.2545, 0.7025], ["N", 0.7997, 0.1328, 0.9116], ["La", 0.7596, 0.3041, 0.8762], ["O", 0.148, 0.3105, 0.711], ["O", 0.5065, 0.8288, 0.7928], ["O", 0.2015, 0.1274, 0.8202], ["N", 0.8649, 0.7061, 0.6164], ["O", 0.9901, 0.9392, 0.9124], ["La", 0.4592, 0.2712, 0.9363], ["O", 0.5607, 0.2347, 0.849], ["La", 0.5732, 0.0431, 0.8207], ["La", 0.4295, 0.6573, 0.8237], ["O", 0.8172, 0.1952, 0.8435], ["O", 0.2044, 0.1515, 0.755], ["N", 0.5903, 0.7397, 0.7339]]}, "definitions": "The barrier for holes is the channel's valence edge less the insulator's, and that for electrons is the insulator's conduction edge less the channel's. By our own rule, the glass's valence edge passes over one filled level for every 20 anions, which in oxides usually puts it 0.2 to 0.7 eV under the highest, and with nitrogen can put it further. Its conduction edge passes over up to as many empty levels that are spread over fewer than ten atoms.", "run_times": ["r²SCAN and HSE06 on the channel's crystal (4 atoms): 11 s on 16 vCPUs (Intel Xeon).", "melt, quench and vibrations of the glass with PET-MAD, 6 runs (96 atoms): 1,643 to 3,954 s each on 4 vCPUs (AMD EPYC).", "r²SCAN relaxation of the glass in the DFT code, 6 runs (96 atoms): 347 to 2,919 s each on 16 vCPUs (AMD EPYC, Intel Xeon).", "levels of the glass in the DFT code, once with HSE06 and twice with dielectric-dependent PBE0, 6 runs (96 atoms): 234 to 746 s each on 16 vCPUs (AMD EPYC, Intel Xeon).", "melt and quench of the insulator on the channel with PET-MAD, 10 runs (274 atoms): 564 to 1,805 s each on 16 vCPUs (AMD EPYC, Intel Xeon).", "r²SCAN relaxation of the stack in the DFT code, 10 runs (364 atoms): 614 to 1,422 s each on 16 vCPUs (AMD EPYC, Intel Xeon)."]}